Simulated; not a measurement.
{"material": "amorphous Ge₁₇Te₄₅Se₃₈", "family": "selector and phase-change alloys", "design": {"base": "Te", "second": "Ge", "second_percent": 17, "third": "Se", "third_percent": 38, "fourth": null, "fourth_percent": 0}, "nominal_atomic_percent": {"Ge": 17.0, "Se": 38.0, "Te": 45.0}, "method": "One cell of this glass, which learned potentials quenched from the melt and DFT then relaxed. One cell's values scatter about the glass's. The melts were cooled under a load, which was chosen to bring six trial glasses near their measured densities. So fast a quench leaves more disorder than a real glass has, and the composition may really crystallise or unmix. VASP then calculated the cells in r²SCAN+rVV10 at one k-point, without spin. A cell counts as relaxed if no force is over 0.15 eV/Å. A learned potential proposes how the ions follow a strain or a field, and directions in which it slides are pinned. That can leave one cell's modulus a fifth too high. The moduli are Voigt's averages, an upper bound. Neighbours are counted within 0.4 Å of the sum of their covalent radii but not across four-membered rings, and their means are over the atoms. The mean bond length averages each kind of bond's median. The formation energy is from the elements' crystals and molecules, whose runs had their own cutoff and k-meshes, with no correction. The electrons' responses are plain r²SCAN's. The spectrum is of independent electrons on a finer mesh, with the empty bands raised by HSE06's shift. Tauc's line is fitted where α is 100,000 to 400,000 per cm. The index is at 1550 nm, from that spectrum alone. The index leaves out the defects' absorption, below the Tauc gap or under 0.25 eV in r²SCAN. A nearly gapless cell's index can be a fifth from the others'.", "check_against_measurements": {"summary": "Against measurements on chalcogenide films and glasses, this method's mean error, and its root-mean-square error in a change, were: density 3% low and 4% (32 cases, and 1 with no value); Young's modulus 14% low and 20% (32 cases); index 7% high and 11% (18 cases); dielectric constant κ 4% high and 24% (8 cases, and 2 with no value); Tauc gap 22% low and 29% (27 cases). Over amorphous materials of all sorts, they were 1% high and 2% for 50 bond lengths, and 1% high and 13% for 53 coordination numbers. Between like materials the Tauc gap did no better than predicting no change. There were too few cases to judge dielectric constant κ. No formation energy or thermal conductivity was compared.", "properties": {"density": {"bar": "met", "least_change_taken_as_resolved": "10%"}, "Young's modulus": {"bar": "missed, with an error in a change of 20%, against a bar of 13% and 44% for predicting no change", "least_change_taken_as_resolved": "22%"}, "refractive index": {"bar": "missed, with an error in a change of 11%, against a bar of 3.5% and 22% for predicting no change", "least_change_taken_as_resolved": "13%"}, "mean bond length": {"bar": "missed, with an error in a change of 2.7% among films, against a bar of 2% and 22% for predicting no change", "least_change_taken_as_resolved": "4%"}, "mean coordination number": {"bar": "missed, with an error in a change of 13% (15% among films), against a bar of 10% and 69% for predicting no change", "least_change_taken_as_resolved": "17%"}}, "failed": {"Tauc gap, between like materials": "an error in a change of 29%, against a bar of 9% and 24% for predicting no change"}}, "atoms_in_the_cell": {"Ge": 17, "Se": 38, "Te": 45}, "density_g_per_cm3": 5.008, "youngs_modulus_gpa": 18.402, "mean_coordination": 2.38, "mean_bond_length_angstrom": 2.55, "formation_energy_ev_per_atom": -0.051, "bulk_modulus_gpa": 14.505, "shear_modulus_gpa": 7.141, "failures": [], "structure_from_the_learned_potential": {"cubic_cell_side_angstrom": 14.911, "positions_angstrom": {"Ge": [[13.356, 14.628, 3.454], [0.42, 14.115, 14.191], [8.632, 2.892, 14.703], [13.404, 14.736, 6.995], [3.469, 7.222, 4.27], [7.938, 3.127, 11.692], [11.423, 2.27, 1.897], [7.598, 3.343, 8.602], [12.924, 6.712, 6.837], [9.314, 6.024, 7.0], [8.483, 6.535, 0.547], [6.941, 7.197, 5.364], [10.367, 0.696, 5.03], [3.409, 13.543, 8.088], [4.195, 9.279, 5.486], [1.552, 6.175, 7.2], [9.2, 9.237, 1.794]], "Se": [[11.89, 4.36, 0.845], [8.014, 0.329, 5.112], [4.834, 0.01, 9.412], [9.726, 10.083, 3.966], [1.587, 12.561, 9.307], [3.041, 8.032, 2.062], [5.388, 5.821, 4.208], [4.977, 11.937, 7.372], [13.543, 1.209, 1.641], [3.693, 6.601, 8.031], [1.545, 5.955, 4.786], [14.189, 1.108, 5.181], [0.752, 4.737, 14.688], [9.724, 3.767, 7.602], [7.135, 8.036, 1.798], [8.252, 6.591, 13.105], [6.507, 9.481, 4.93], [9.954, 3.628, 12.867], [9.655, 1.027, 0.851], [8.146, 4.407, 1.539], [0.695, 1.152, 12.905], [10.604, 7.438, 1.163], [0.964, 11.992, 13.101], [13.294, 4.387, 6.629], [6.61, 2.414, 13.538], [8.043, 1.44, 10.023], [14.736, 12.777, 2.99], [9.072, 11.0, 0.205], [11.077, 0.311, 7.28], [4.084, 0.1, 0.052], [10.874, 2.84, 4.141], [12.909, 14.053, 14.217], [7.112, 4.892, 10.36], [10.947, 7.44, 8.001], [11.138, 13.821, 3.671], [9.049, 6.405, 4.665], [7.175, 6.771, 7.715], [2.09, 14.67, 6.517]], "Te": [[5.013, 8.127, 11.393], [13.951, 8.487, 0.986], [8.316, 10.148, 8.807], [5.589, 2.915, 6.985], [12.755, 13.201, 11.777], [12.373, 2.06, 9.913], [10.591, 14.702, 11.161], [12.233, 9.609, 4.082], [3.151, 11.381, 4.47], [12.54, 6.914, 4.299], [13.934, 12.206, 6.57], [4.886, 11.459, 1.671], [13.585, 3.494, 11.951], [3.898, 9.29, 8.039], [2.008, 5.234, 11.561], [3.807, 0.087, 4.491], [1.362, 9.822, 2.827], [14.192, 4.894, 1.846], [4.08, 6.111, 13.088], [7.147, 2.733, 4.777], [13.715, 9.144, 11.799], [6.776, 13.14, 2.537], [11.144, 10.442, 13.64], [14.845, 8.128, 7.819], [13.109, 11.166, 0.484], [14.579, 0.503, 9.21], [11.62, 7.351, 12.179], [6.494, 13.978, 13.36], [3.227, 3.46, 9.823], [2.236, 2.63, 0.015], [5.283, 11.517, 13.721], [7.001, 8.969, 13.049], [3.851, 3.683, 2.14], [5.541, 0.822, 2.004], [2.904, 12.489, 11.555], [6.825, 12.308, 9.68], [9.995, 11.464, 7.149], [2.744, 2.707, 4.454], [8.594, 12.618, 11.958], [1.732, 14.054, 1.594], [12.352, 11.356, 8.619], [12.324, 5.465, 10.364], [0.615, 3.906, 8.078], [0.622, 8.213, 13.642], [3.049, 0.839, 11.116]]}}, "structure_relaxed_by_dft": {"cubic_cell_side_angstrom": 14.901, "positions_angstrom": {"Ge": [[13.345, 14.643, 3.586], [0.397, 14.113, 14.172], [8.651, 2.899, 14.738], [13.404, 14.71, 7.199], [3.484, 7.109, 4.229], [7.939, 3.134, 11.716], [11.381, 2.261, 2.012], [7.608, 3.385, 8.575], [12.96, 6.841, 6.747], [9.364, 6.055, 6.953], [8.623, 6.634, 0.513], [6.944, 7.178, 5.322], [10.346, 0.709, 5.162], [3.369, 13.511, 8.104], [4.092, 9.143, 5.497], [1.568, 6.11, 7.157], [9.26, 9.405, 1.783]], "Se": [[11.826, 4.393, 1.028], [7.997, 0.319, 5.231], [4.86, 14.848, 9.404], [9.508, 10.182, 4.027], [1.575, 12.533, 9.41], [3.091, 7.932, 2.015], [5.466, 5.792, 4.081], [4.864, 11.888, 7.269], [13.507, 1.204, 1.732], [3.736, 6.507, 7.952], [1.569, 5.808, 4.75], [14.173, 1.118, 5.337], [0.781, 4.743, 14.893], [9.759, 3.792, 7.586], [7.216, 8.135, 1.691], [8.403, 6.635, 13.053], [6.4, 9.452, 4.929], [9.981, 3.572, 12.886], [9.58, 1.034, 0.994], [8.242, 4.515, 1.532], [0.733, 1.154, 12.884], [10.715, 7.64, 1.138], [0.943, 11.999, 13.091], [13.333, 4.523, 6.474], [6.62, 2.404, 13.574], [8.02, 1.459, 10.033], [14.644, 12.762, 2.973], [9.332, 11.22, 0.218], [11.053, 0.272, 7.408], [4.207, 0.028, 0.067], [10.879, 2.842, 4.27], [12.859, 14.119, 14.184], [7.143, 4.912, 10.369], [10.973, 7.502, 7.966], [11.123, 13.829, 3.789], [9.088, 6.464, 4.618], [7.216, 6.736, 7.679], [2.034, 14.636, 6.551]], "Te": [[5.191, 8.193, 11.32], [14.211, 8.103, 0.233], [8.214, 10.069, 8.572], [5.578, 2.981, 6.959], [12.635, 13.069, 11.838], [12.288, 2.109, 10.061], [10.375, 14.573, 11.191], [12.037, 10.014, 4.226], [2.871, 11.178, 4.492], [12.661, 7.37, 4.222], [13.988, 12.192, 6.765], [4.871, 11.388, 1.72], [13.573, 3.565, 12.053], [3.855, 9.187, 8.055], [2.101, 5.293, 11.523], [3.787, 14.873, 4.472], [1.316, 9.601, 2.757], [14.127, 4.877, 2.003], [4.138, 6.223, 13.061], [7.162, 2.717, 4.774], [13.528, 9.195, 11.325], [6.792, 13.001, 2.639], [11.187, 10.443, 13.393], [0.059, 8.147, 7.752], [13.267, 10.684, 0.335], [14.366, 0.276, 9.68], [11.471, 7.45, 12.072], [6.447, 13.977, 13.442], [3.255, 3.501, 9.725], [2.287, 2.637, 0.146], [5.3, 11.476, 13.761], [7.176, 9.063, 12.993], [3.938, 3.568, 2.239], [5.581, 0.705, 2.115], [2.936, 12.602, 11.63], [6.709, 12.137, 9.619], [9.789, 11.742, 7.125], [2.764, 2.606, 4.54], [8.488, 12.429, 11.875], [1.609, 13.981, 1.658], [12.129, 11.391, 8.593], [12.147, 5.374, 10.397], [0.527, 3.915, 8.092], [0.795, 8.298, 12.79], [3.091, 0.928, 11.038]]}}, "run_times": ["melt and quench on a learned NEP in LAMMPS, and an anneal on PET-MAD-S 1.6, 6 runs (100 atoms): 972 to 1,249 s each on 4 vCPUs (AMD EPYC).", "r²SCAN+rVV10 relaxation in VASP, 6 runs (100 atoms): 773 to 2,276 s each on 16 vCPUs (AMD EPYC, Intel Xeon).", "r²SCAN response to a field in VASP, with no result, 3 runs: 148 to 4,271 s each on 16 vCPUs (AMD EPYC, Intel Xeon).", "r²SCAN+rVV10 elastic constants in VASP, 6 runs (100 atoms): 710 to 1,393 s each on 16 vCPUs (AMD EPYC, Intel Xeon).", "HSE06 levels in VASP, 4 runs (100 atoms): 177 to 291 s each on 16 vCPUs (AMD EPYC, Intel Xeon).", "r²SCAN optical spectrum in VASP, 4 runs (100 atoms): 520 to 923 s each on 16 vCPUs (AMD EPYC, Intel Xeon).", "r²SCAN response to a field in VASP (100 atoms): 2,826 s on 16 vCPUs (AMD EPYC).", "r²SCAN+rVV10 force constants in VASP (100 atoms): 747 s on 16 vCPUs (AMD EPYC)."]}